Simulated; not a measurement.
{"formula": "Ga2SiSe", "space_group": "I-42d", "property": "point defect", "of": {"defect": "Si on Ga's site"}, "method": {"name": "r²SCAN supercell at one k-point, searched from several starting structures in PBEsol, corrected for its size, and set against HSE06's band edges", "program": "VASP 6.6.1, with our DFT code for the band edges and the permittivity, and pydefect 0.10.1 for the correction"}, "notes": ["Charges from +1 to −1 were calculated, in a supercell of 48 atoms whose images lie 10.7 Å apart. There, at one mean-value k-point, away from Γ, VASP relaxed eleven defect structures with PBEsol, and then, with r²SCAN, the best at each charge that the defect held. A relaxation stops, often at its first step in the second functional, once it is predicted to gain under 4 meV more in the first or 8 meV in the second, and that gain is counted. One that runs out of steps may have up to 50 meV left. The size correction (after Kumagai and Oba) uses a static permittivity of 14.1 to 14.6 by axis.", "Only the nearest neighbours are listed, so longer bonds may be left out.", "The remaining notes are on the crystal's structure and ground state.", "The gap in r²SCAN is typically 20 to 30% too narrow, by our tests."], "caution": "Some of these results are doubtful; see the notes after them.", "values": {"host_band_gap_eV": 1.75, "stable_charges": null, "transition_levels": [{"charges": "+1/0", "above_valence_band_eV": null, "below_conduction_band_eV": null}, {"charges": "0/-1", "above_valence_band_eV": null, "below_conduction_band_eV": null}], "formation_energy_with_fermi_level_at_valence_band_top_eV": {"+1": 0.19, "0": null, "-1": 3.31}, "formation_energy_with_fermi_level_in_mid_gap_eV": null, "growth_for_these_energies": {"favours_the_defect": "most", "chemical_potentials_from_elements_at_0_K_eV": {"Si": 0.0, "Ga": 0.0}, "in_equilibrium_with": ["the phases into which the crystal would decompose, in its place", "elemental Ga", "elemental Si"]}, "unpaired_electrons": {"+1": 0, "0": 1, "-1": 0}}, "structure": {"cell": {"a": 5.679, "c": 11.481}, "sites": [["Ga", "8d", 0.2233, 0.25, 0.125], ["Si", "4a", 0, 0, 0], ["Se", "4b", 0, 0, 0.5]], "relaxed_in": "r²SCAN", "starting_structure": "a calculated one from the Alexandria database"}, "ground_state": {"method": "r²SCAN", "program": "our DFT code", "energy_above_hull_meV_per_atom": 37, "magnetic_order": "none"}, "notes_on_the_results": {"notes": ["Aligned by the mean electrostatic potential, HSE06's valence-band top lies 0.19 eV below r²SCAN's, and its conduction-band bottom 0.19 eV above r²SCAN's, whose gap is 1.38 eV with the supercell's settings. Unless it is said below, a deep level stays put while those edges move, so its depth changes by that edge's shift.", "At a charge of +1, it has 2 Si at 2.34 Å and 2 Se at 2.43 Å, where Ga had 2 Si at 2.38 Å and 2 Se at 2.56 Å. At a charge of −1, it has 2 Si at 2.41 Å and 2 Se at 2.57 to 2.63 Å, where Ga had 2 Si at 2.38 Å and 2 Se at 2.56 Å, and lies 0.5 Å off the site. At a charge of 0 the defect has the localised electron. 23% of its orbital is on one Si, with 24% in all on two Se nearby. The Si's 2 bonds to Si, of 2.34 Å, lengthen by 0.01 Å, and its 2 bonds to Se, of 2.43 Å, lengthen by between 0.04 and 0.18 Å.", "These energies put the crystal 37 meV per atom above its competing phases of other formulas, so it is taken as level with them, which narrows the chemical potentials' range or fixes them.", "The following capture's numbers are only for information, and aren't settled, since the energy of one of its two charges isn't. At a charge of 0 the defect can capture a hole from the valence-band top, which frees 1.50 eV. The atoms then move, by 3.3 amu^½ Å in mass-weighted distance, and give 0.32 eV to phonons, so the emission peaks at 1.18 eV. Of that relaxation, 0.05 eV is the correction for the cell's size, mostly for the ions' polarisation beyond it. The motion and its forces are only those within the cell. By the forces that set off that motion, the phonons' mean energy is 20 meV, and so the Huang–Rhys factor is 16. That makes the band 0.19 eV wide at half its height in the cold, and 0.31 eV at 300 K. The two states' parabolas cross 1.1 eV up, which is the classical barrier to capture without light. Any error in HSE06's gap passes into these energies.", "At a charge of 0 the electron is loosely trapped. In our tests such ones came out up to 1.1 eV deeper than in HSE06, so that charge's energy and levels aren't settled. That charge may be the lowest in mid-gap, so the energy there isn't settled.", "These numbers aren't settled, and are only for information. The charges that came out stable are +1, 0 and −1. With the Fermi level at the valence-band top, the formation energy came out at 1.68 eV at a charge of 0. A localised carrier's energy is from an orbital of the distorted cell without it, and moves with its band edge from r²SCAN to HSE06. Counted from the valence-band top, the runs put the level (+1/0) at 1.50 eV and the level (0/−1) at 1.63 eV. In mid-gap the formation energy came out at 1.06 eV."], "on_the_method": {"known_error": "This sort of defect wasn't checked systematically, but donors' levels deeper than 0.1 eV were 0.4 eV from measured ones on average, and anion vacancies' 0.6 eV; formation energies were 0.5 eV off for Schottky and Frenkel pairs, nearly all in halides, and a like calculation of neutral oxygen vacancies was 0.8 eV off."}}, "run_times": {"this_property": ["Our DFT code, r²SCAN single point (8 atoms, 75 k-points): 6 s on 4 vCPUs (AMD EPYC).", "Our DFT code, HSE06 single point with band energies (8 atoms, 75 k-points, bands at 2 k-points): 37 s on 16 vCPUs (AMD EPYC).", "Our DFT code, r²SCAN single point with band energies (8 atoms, 5×5×5 k-mesh, bands at 4 k-points): 9 s on 4 vCPUs (AMD EPYC).", "Our DFT code, r²SCAN DFPT Γ-point phonons, permittivity and Born charges with their ground state (8 atoms, 147 k-points, further k-points of its own for the field's response): 42 s on 16 vCPUs (AMD EPYC).", "pydefect, finite-size charge corrections, 16 runs: 2 to 4 s each on 4 vCPUs, summing to 36 s.", "Its runs, timed or not, include those on the perfect crystal, and any on an element, but not those behind its hull of competing phases."]}}